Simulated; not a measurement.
{"formula": "GeOSe", "space_group": "C2", "property": "band gap under pressure", "method": {"name": "r²SCAN+rVV10, from cells of slightly less and more volume with the shape and atoms relaxed, at 0 K", "program": "dft", "known_error": "In our tests of r²SCAN on nine mostly stiff crystals without moments, the gap's dE/d ln V was on average 1.0 eV from the measured one and its dE/dP 7 meV per GPa, though a soft crystal's error per GPa can be many times that."}, "notes": ["Its molecules, chains or layers are only weakly bound to one another, so the modulus, and any slope per GPa, is rough.", "The remaining notes are on the crystal's structure and ground state.", "The gap in r²SCAN+rVV10 is typically 20 to 30% too narrow, by our tests."], "structure": {"cell": {"a": 10.067, "b": 4.913, "c": 6.09, "beta": 118.37}, "sites": [["Ge", "4c", 0.1476, 0, 0.499], ["O", "4c", 0.1943, 0.3475, 0.4983], ["Se", "4c", 0.0964, 0.9234, 0.8353]], "relaxed_in": "r²SCAN+rVV10", "starting_structure": "a calculated one from the Alexandria database"}, "values": {"gap_slope_with_pressure_meV_per_GPa": -156, "gap_slope_with_log_volume_eV": 2.49, "least_direct_gap_slope_with_log_volume_eV": 1.87, "hydrostatic_bulk_modulus_GPa": 16.0}, "ground_state": {"method": "r²SCAN+rVV10", "program": "dft", "energy_above_hull_meV_per_atom": 141, "band_gap_eV": 1.9, "magnetic_order": "none"}, "notes_on_the_results": {"notes": ["With 2% less and more volume (steps of 0.02 in ln V), and the shape and atoms relaxed, the pressure changes by +0.34 and −0.29 GPa, which is a bulk modulus of 16.0 GPa. Each 1% of volume changes a by 0.01%, b by 0.36% and c by 0.49%, and the angles too.", "The r²SCAN+rVV10 gap changes by −50 meV when squeezed and by +50 meV when stretched, so dE/d ln V is 2.49 eV and dE/dP is −156.2 meV per GPa.", "The least direct gap changes by −38 meV when squeezed and by +37 meV when stretched, so its dE/d ln V is 1.87 eV and its dE/dP is −117.2 meV per GPa.", "The remaining notes are on the crystal's structure and ground state.", "The crystal's relaxation began in space group P1 with 6 atoms in the primitive cell, and ended within 0.03 Å of the higher symmetry of space group C2.", "Another structure of this formula, one from Alexandria in space group P2_1/c, lies 37 meV per atom below the crystal."]}, "run_times": {"this_property": ["r²SCAN+rVV10 relaxation in a fixed cell, 11 runs (6 atoms, 294 k-points): from 8 s (1 step) to 39 s (6 steps) on 16 vCPUs, summing to 3.2 min.", "r²SCAN+rVV10 single point with band energies, 3 runs (6 atoms, 80 k-points, bands at 108 k-points): 13 to 36 s each on 4 vCPUs (Intel Xeon), summing to 63 s.", "Together these used 56 vCPU-minutes."]}}